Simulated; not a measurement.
{"step": "Ni(EtCp)* → Ni* + (EtCp)*", "abbreviations": {"EtCp": "ethylcyclopentadienyl, C7H9"}, "face": "NiSi(010)", "about": "Part of a network of reactions for the thermal atomic layer deposition of NiSi on itself. The slab was cut from the crystal at rev-vdW-DF2's lattice (a = 5.156, b = 3.364, c = 5.600 Å), and is 6.7 Å thick, with its lowest 40% of atoms held and Ni and Si outermost. In rev-vdW-DF2 its surface energy is 16% above that of the lowest face that was tried, (111), at chemical potentials midway between those of the film's equilibria with its two neighbouring solids. In rev-vdW-DF2's tests of this slab with Cl, CO and an adatom, a finer k-mesh than the energies' moved an energy of adsorption by up to 0.01 eV (0.9%), a wider cell (where the site was the same) by 0.05 eV (3.9%), and more held layers by 0.03 eV (2.3%), where the percentages are of those energies' mean size. Large adsorbates in the wide cell also shift the top atoms sideways, by up to 0.5 Å, which those tests don't cover. ", "method": "Plane-wave PAW DFT in our DFT code. rev-vdW-DF2 made the structures and vibrations, from starts that learned potentials proposed, and r²SCAN+rVV10, optB88-vdW and RPBE are single points on those structures. optB88-vdW is close kin to rev-vdW-DF2, so their agreement shows little, and RPBE has no dispersion, so it binds large fragments too weakly. A star marks what is adsorbed. Each fragment is alone in its cell on a clean face, where a film that grows is crowded and rough. Energies are electronic, with no zero-point energy unless they say so. The slab is Ni40Si40, with its lowest 32 atoms held, in a cell of 1.16 nm² by 25 Å, with a dipole correction. Its k-mesh is 2×2 shifted for structures and 3×3 shifted for energies, which are extrapolated from a Gaussian smearing of 0.2 eV. Each energy had a search for lower electronic states. rev-vdW-DF2's also tested for a magnet, and the other methods have spin only where it found one. Wavenumbers are with the slab held still, so by the reduced mass the stretch of a bond to one of its atoms is too low, by up to about half where that atom is much the lighter. Reactants and products are each at their lowest found, and apart, from runs that aren't among those timed here. Atoms count as bonded within 1.22 times the sum of their covalent radii plus 0.1 Å, and hollows of different stacking aren't told apart.", "search": "The learned potential PET-MAD began 64 scans, and refined the lowest, which it also tried at 24 other places. Another learned potential climbed from 32 copies of the lowest tops. DFT tried 2 of the lowest paths, and a lower one may exist. Moves between sites and conformers are taken to be faster than the step. One calculator jumped between all these structures, which is the likely cause of any warning on its trajectory's energy.", "known_errors": ["Against 15 barriers of small molecules on Ru, Rh, Ir and NiAl, derived from measurements (three are those of functionals that match molecular beams, one of them RPBE), the mean absolute error was 0.41 eV (46% of the mean size) in rev-vdW-DF2, 0.50 (55%) in r²SCAN+rVV10, 0.35 (39%) in optB88-vdW and 0.16 (18%) in RPBE. On average rev-vdW-DF2 put the 7 from the gas 0.56 eV (77%) too low, the 5 splittings on the surface 0.29 eV (31%) too low and the 3 recombinations 0.28 eV (22%) too high. In rev-vdW-DF2, 29 differences between them of over 0.2 eV (0.87 on average) were 58% off, and 86% had the right sign. So rev-vdW-DF2 missed our pass mark (0.2 eV and 25%, with differences under 50% off and 85% right in sign). RPBE met it. Trends between faces are barely tested. No measured case had a halogen, a precursor or a large ligand, or was on Mo or a silicide.", "In all 26 whole reactions that were checked against tabulated enthalpies (of metal halides, carbonyls and RuO₄), all four methods put the way from the gaseous precursor to the film too far uphill, by a mean 1.6 to 1.9 eV a molecule (47% to 57% of the mean size). Their spread doesn't show this error, and how it's shared among the steps is unknown.", "A random 162 steps were searched again on PET-MAD alone, about three times as hard and from another seed. In rev-vdW-DF2 its top was over 0.1 eV lower (about 14% of a typical barrier) in 24, and that much higher in 11. Only 10 of the lower ones were converged saddles that lead to the products, and those were at most 0.5 eV lower.", "As a test of the program alone, VASP made r²SCAN+rVV10 single points on the same structures for 1099 steps of smaller fragments without spin. Its barriers differed from our DFT code's by a mean 0.004 eV (0.6% of their mean size), and by at most 0.03."], "outcome": "The top is a saddle that was converged on DFT's forces, with a negative curvature along its mode. DFT relaxations from its two sides gave the structures before and after it. Those could stop at 0.05 eV/Å, so either may be a shelf and no true minimum.", "top_above_the_reactants_eV": {"rev-vdW-DF2": 0.83, "r²SCAN+rVV10": 0.97, "optB88-vdW": 0.72, "RPBE": 0.81, "range": "0.25 eV, 30% of their mean size (0.25 eV without RPBE)"}, "reaction_energy_eV": {"rev-vdW-DF2": -0.26, "r²SCAN+rVV10": -0.34, "optB88-vdW": -0.29, "RPBE": -0.16, "range": "0.18 eV, 69% of their mean size (0.08 eV without RPBE)", "signs": "agree"}, "rates": {"about": "By transition-state theory, at kT/h over the highest in free energy of the top and the two sides, with no tunnelling, diffusion or count of equivalent paths. Where two fragments meet, a constant is per site, and is to be multiplied by both coverages. The adsorbate's atoms vibrate harmonically on a rigid slab, with imaginary modes and those under 50 cm⁻¹ raised to that, which understates the entropy of what is loosely bound.", "°C": [200, 300, 400], "forward": {"rev-vdW-DF2_zero_point_change_to_the_top_eV": -0.07, "rev-vdW-DF2_prefactor_over_the_top_at_300_°C_per_s": "8.0e+12", "log10_rate_constant_per_s": {"rev-vdW-DF2": [4.8, 6.2, 7.3], "r²SCAN+rVV10": [3.3, 5.0, 6.2], "optB88-vdW": [5.9, 7.1, 8.0], "RPBE": [5.0, 6.4, 7.4], "range": [2.6, 2.1, 1.8], "range_without_RPBE": [2.6, 2.1, 1.8]}}, "backward": {"rev-vdW-DF2_zero_point_change_to_the_top_eV": -0.06, "rev-vdW-DF2_prefactor_over_the_top_at_300_°C_per_s": "3.9e+13", "log10_rate_constant_per_s": {"rev-vdW-DF2": [2.6, 4.6, 6.0], "r²SCAN+rVV10": [0.3, 2.7, 4.3], "optB88-vdW": [3.5, 5.3, 6.6], "RPBE": [3.9, 5.6, 6.9], "range": [3.6, 2.9, 2.6], "range_without_RPBE": [3.2, 2.6, 2.3]}}}, "in_rev-vdW-DF2": {"apart": {"Ni(EtCp)*": "Ni to 3 Ni and 3 Si; C to 1 Ni (×2); C to 1 Si", "Ni*": "Ni to 4 Ni and 3 Si", "(EtCp)*": "C to 1 Si (×3); C to 1 Ni (×2)"}, "along_the_path": {"before": {"eV_against_the_top_on_the_structures_mesh": -0.09, "parting_Ni1–C16_Å": 1.99, "bonded": "Ni to 2 Ni and 2 Si; C to 1 Ni; C to 1 Si (×2)"}, "top": {"eV_against_the_top_on_the_structures_mesh": 0.0, "parting_Ni1–C16_Å": 2.19, "bonded": "Ni to 2 Ni and 3 Si; C to 1 Ni; C to 1 Si (×2)"}, "after": {"eV_against_the_top_on_the_structures_mesh": -0.67, "parting_Ni1–C16_Å": 3.64, "bonded": "Ni to 4 Ni and 3 Si; C to 1 Ni; C to 1 Si (×2)"}}, "at_the_top": {"bonds_to_the_slab_Å": {"Ni1–Si(s)": [2.13, 2.59, 2.68], "Ni1–Ni(s)": [2.44, 2.66], "C10–Ni(s)": [2.23], "C12–Si(s)": [1.97], "C14–Si(s)": [1.92]}, "own_bonds_Å": {"C2–C6": 1.53, "C6–C9": 1.5, "C9–C10": 1.4, "C10–C12": 1.52, "C12–C14": 1.55, "Ni1–C16": 2.19, "C9–C16": 1.45, "C14–C16": 1.53}, "bader_charge_e": -1.4, "bader_charges_e": {"Ni1": -0.17, "C2": 0.03, "C6": 0.04, "C9": -0.01, "C10": -0.14, "C12": -0.54, "C14": -0.58, "C16": -0.16}, "work_function_eV": {"clean": 5.01, "with_it": 4.25}, "d_band_centre_of_the_bonded_atoms_when_clean_eV": -1.94, "largest_move_of_a_slab_atom_Å": 0.33, "wavenumbers_cm-1": "67i 58 83 103 133 148 186 210 224 244 279 323 419 457 510 574 618 675 712 757 772 863 889 915 964 980 1005 1020 1042 1052 1098 1162 1192 1216 1236 1266 1347 1361 1383 1439 1448 1451 2802 2899 2921 2932 2937 2967 2999 3015 3067", "structure_Å": "Ni1 0.00 0.00 0.90; C2 4.39 -1.57 3.71; H3 4.04 -2.21 4.54; H4 5.00 -2.19 3.03; H5 5.04 -0.79 4.12; C6 3.21 -0.94 2.97; H7 3.61 -0.31 2.14; H8 2.67 -0.23 3.62; C9 2.22 -1.91 2.40; C10 2.47 -3.26 2.14; H11 3.35 -3.77 2.52; C12 1.19 -4.02 1.85; H13 0.95 -4.76 2.63; C14 0.14 -2.88 1.77; H15 -0.76 -3.09 2.37; C16 0.83 -1.58 2.17; H17 0.35 -0.92 2.91; Ni(s) 0.33 -0.84 -1.60; Si(s) 1.88 0.13 -0.09; Si(s) -0.55 -2.38 0.05; Si(s) -0.45 2.54 0.16; Ni(s) -2.09 -0.71 -0.14; Ni(s) 3.34 -3.18 0.09; Si(s) 1.69 -4.83 0.13"}}, "run_times": ["a search for a fragment's poses with the learned potential PET-MAD (97 atoms): 673 s on 16 vCPUs (Intel Xeon).", "a search for a step's saddles with the learned potential PET-MAD (97 atoms): 2,837 s on 16 vCPUs (AMD EPYC).", "rev-vdW-DF2 search for a saddle and its ends in our DFT code, with the learned potential PET-MAD choosing the steps (97 atoms): 1,124 s on 16 vCPUs (Intel Xeon).", "rev-vdW-DF2 relaxation of a slab in our DFT code (80 atoms): 40 s on 16 vCPUs (Intel Xeon).", "rev-vdW-DF2 single point on a slab in our DFT code, with a search for lower electronic states, 3 runs (80 to 97 atoms): 38 to 545 s each on 16 vCPUs (Intel Xeon).", "r²SCAN+rVV10 single point on a slab in our DFT code, with a search for lower electronic states, 2 runs (80 to 97 atoms): 126 to 477 s each on 16 vCPUs (AMD EPYC, Intel Xeon).", "optB88-vdW single point on a slab in our DFT code, with a search for lower electronic states, 2 runs (80 to 97 atoms): 35 to 176 s each on 16 vCPUs (AMD EPYC, Intel Xeon).", "RPBE single point on a slab in our DFT code, with a search for lower electronic states, 2 runs (80 to 97 atoms): 28 to 49 s each on 16 vCPUs (AMD EPYC).", "searches for saddles and their ends with a learned potential, and not DFT (97 atoms): 56 s on one shared H100.", "rev-vdW-DF2 force constants of an adsorbate by finite differences in our DFT code, 3 runs (97 atoms): 790 to 1,752 s each on 16 vCPUs (Intel Xeon)."]}